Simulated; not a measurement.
{"formula": "Ba3TaN3Cl2", "space_group": "P6_3cm", "property": "band gap", "method": {"name": "HSE06, without phonons or spin–orbit coupling, but for the values that name the coupling", "program": "dft", "known_error": "We have no test on such crystals, and in our tests on other compounds of early transition metals HSE06 was usually wider than the measured gap, mostly an edge of absorption, by 0.4 to 1.0 eV."}, "notes": ["The change that spin–orbit coupling makes to the gap is from HSE06 made self-consistent with it."], "structure": {"cell": {"a": 15.079, "c": 6.407}, "sites": [["Ba", "6c", 0.1992, 0, 0], ["Ba", "12d", 0.1595, 0.4695, 0.4308], ["Ta", "6c", 0.423, 0, 0.9657], ["N", "6c", 0.4871, 0, 0.6896], ["N", "12d", 0.1143, 0.4035, 0.0072], ["Cl", "2a", 0, 0, 0.2488], ["Cl", "4b", "1/3", "2/3", 0.1893], ["Cl", "6c", 0.2293, 0, 0.4962]], "relaxed_in": "r²SCAN", "starting_structure": "a calculated one from the Materials Project"}, "values": {"band_gap_eV": 2.96, "gap_type": "indirect", "valence_top_at": "Γ", "conduction_bottom_at": "K", "least_direct_gap_eV": 3.05, "least_direct_gap_at": "M", "band_gap_with_spin_orbit_eV": 2.96, "least_direct_gap_with_spin_orbit_eV": 3.04}, "ground_state": {"method": "r²SCAN", "program": "dft", "energy_above_hull_meV_per_atom": 0, "band_gap_eV": 2.24, "band_gap_with_spin_orbit_eV": 2.24, "magnetic_order": "none"}, "notes_on_the_results": {"notes": ["At their nearest, the two edges' k-points lie 0.28 Å⁻¹ apart."]}, "run_times": {"this_property": ["HSE06 single point with band energies (54 atoms, 12 k-points, bands at 1 k-point): 80 s on 32 vCPUs (AMD EPYC).", "HSE06+SOC single point with band energies (54 atoms, 12 k-points, bands at 1 k-point): 8.2 min on 32 vCPUs (AMD EPYC).", "Together these used 5.1 vCPU-hours."]}}